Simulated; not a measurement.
{"material": "P4₂/nmc HfO₂(101) on monolayer MoTe₂", "what": "A dielectric film's permittivity, and the inverse capacitance of its ideal interface, calculated in r²SCAN+rVV10", "check_against_measurements": "The interface capacitance from this method failed its check against measurements, so it is only an ideal, abrupt interface's and shouldn't be taken for a real device's. On six measured capacitors it did worse than guessing, being about 60 m²/F too low for two of amorphous Al₂O₃, for which sapphire stood in, and from 7 too low to 9 too high for the others. The permittivities were far better than guessing, but also missed the bars that were set beforehand: the static one through a few crystals with soft modes, and the electronic one narrowly.", "cell": {"method": "Both lattices are from r²SCAN+rVV10 in VASP, and the channel is strained to fit the film. This is the pair's smallest fit, whose faces needn't be those that would grow. The learned potential PET-MAD, with D3's dispersion, relaxed 32 placings and chose the endings and how the two lie, on a thicker channel that was then cut to one layer. r²SCAN+rVV10 in our DFT code then relaxed the stack to 0.01 eV/Å, within any symmetry that it nearly had, and with the channel's furthest plane of atoms held where that potential left it. The DFT runs have no spin. It wasn't searched for unstable modes, and nothing tests whether the two would react.", "film": {"bulk_lattice_lengths_A": [3.564, 3.564, 5.152], "atoms": 48, "thickness_between_outer_atoms_A": 22.2, "plane_at_the_interface_before_relaxing": "2 O"}, "channel": {"bulk_lattice_lengths_A": [3.546, 3.546, 14.239], "atoms": 6, "thickness_between_outer_atoms_A": 3.6, "plane_at_the_interface_before_relaxing": "2 Te", "strain_in_the_plane": "+2.0% and +0.5%"}, "shortest_distance_across": "3.25 Å, from the channel's Te to the film's O"}, "warnings": ["The film meets the channel with a bare cut of its crystal, whose atoms lack neighbours. A real, passivated face may lie further off, and each Å of vacuum adds 11.3 m²/F."], "definitions": "The permittivity is along the film's normal. For a film of thickness t, 1/C per area is t/(ε ε₀) plus this one interface's inverse capacitance, and a capacitor's other interface adds its own. t counts from where the film would begin if all its atoms had the density of its middle, and each Å by which that plane is moved into the film adds 11.29/ε m²/F. A negative value only means that the film acts thinner than t. The added oxide thickness is the same quantity in Å of SiO₂. The channel's quantum capacitance is left out, and is a further term in series, which can be far larger. Here t counts from 1.91 Å above the channel's highest atom. Our DFT code's own output counts t from the input's dielectric_boundary, midway between the two sides, so it prints another value.", "with_relaxed_ions": {"method": "r²SCAN+rVV10, on 9×6 k-points with 0.026 eV of Fermi–Dirac smearing. A charged sheet over the film draws in 3×10¹² electrons per cm², and the values come from a straight line through the potential's change in the film. The ions relax in its field, at 0 K, with the film free along its normal and in shear but clamped in its plane. Constant forces cancel those that the first relaxation left.", "program": "Our DFT code (PAW, 500 eV)", "known_error": "The permittivity was a median of 4% from measurements at room temperature, on 39 crystals, but four of the five measured above 30 came out 18 to 110% too high. The inverse capacitance failed its check, and in trials on about 40 stacks a thicker film, a tighter relaxation or an electrode's finer k-mesh moved it by up to 0.8 m²/F, but for one that then fell into another structure.", "warnings": ["Some of these results are doubtful; see the notes after them."], "why_null": "The film is too thin or uneven for one permittivity, which varies by 12% in its middle.", "errors_from_the_lines_bend_and_any_leak_alone": {"permittivity": 8.0, "inverse_capacitance_m2_per_F": 0.2}, "static_permittivity": null, "inverse_interface_capacitance_m2_per_F": 4.9, "added_oxide_thickness_A": 1.7, "notes_on_the_results": {"warnings": ["The gate stack's results may be inaccurate because the permittivity varies by 11.6% near the middle of the film. Use a thicker film of one material.", "So high a permittivity rests on a soft mode, and is very sensitive to the lattice and the temperature."]}}, "with_frozen_ions": {"method": "r²SCAN+rVV10, on 9×6 k-points with 0.026 eV of Fermi–Dirac smearing. A charged sheet over the film draws in 3×10¹² electrons per cm², and the values come from a straight line through the potential's change in the film. The ions are frozen.", "program": "Our DFT code (PAW, 500 eV)", "known_error": "The permittivity was 5% too high on average, against 36 measured crystals. This inverse capacitance wasn't compared with measurements. A k-mesh twice as fine moved it by up to 0.3 m²/F on ten electrodes. VASP repeated it within 0.5 on five of the six stacks that had a value in both codes.", "errors_from_the_lines_bend_and_any_leak_alone": {"permittivity": 0.001, "inverse_capacitance_m2_per_F": 0.009}, "electronic_permittivity": 4.77, "inverse_interface_capacitance_m2_per_F": 5.1, "added_oxide_thickness_A": 1.8}, "bulk_crystal": {"method": "The dielectric response of the film's bulk crystal in r²SCAN+rVV10, along the film's normal, at 0 K and in a fixed cell", "program": "our DFT code", "known_error": "Against measurements, the electronic value was 5% too high on average (41 crystals). The static one was a median of 5% off (43), but up to 60% too high where a mode is soft, and over three times too high in rutile.", "warnings": ["Some of these results are doubtful; see the notes after them."], "pressure_at_this_lattice_GPa": 1.3, "static_permittivity": 66.3, "electronic_permittivity": 4.78, "notes_on_the_results": {"warnings": ["The static dielectric tensor may be off by 0.2% because a polar mode is soft. Rerun with .accuracy('high') and without any SCF tolerance, then compare the two tensors."]}}, "structure": {"about": "As relaxed above. The first 48 atoms are the film's.", "cell_in_the_plane_A": [[3.564, 0.0], [0.0, 6.265]], "symbols": "O O Hf Hf O O O O Hf Hf O O O O Hf Hf O O O O Hf Hf O O O O Hf Hf O O O O Hf Hf O O O O Hf Hf O O O O Hf Hf O O Te Mo Te Te Mo Te", "positions_A": "1.78 3.69 34.35; 0.00 0.25 34.16; 0.00 2.53 33.43; 1.78 5.57 33.52; 1.78 1.64 32.85; 3.56 4.40 32.61; 1.78 5.78 31.46; 0.00 2.28 31.21; 0.00 4.55 30.56; 1.78 1.39 30.61; 1.78 3.69 29.98; 0.00 0.17 29.72; 1.78 1.58 28.53; 0.00 4.31 28.24; 0.00 0.32 27.65; 1.78 3.44 27.65; 1.78 5.74 27.06; 0.00 2.18 26.77; 1.78 3.61 25.59; 0.00 0.06 25.30; 0.00 2.34 24.71; 1.78 5.47 24.71; 1.78 1.49 24.12; 0.00 4.20 23.82; 1.78 5.63 22.65; 0.00 2.08 22.36; 0.00 4.36 21.77; 1.78 1.23 21.76; 1.78 3.51 21.18; 0.00 6.22 20.88; 1.78 1.39 19.71; 0.00 4.10 19.41; 0.00 0.13 18.82; 1.78 3.25 18.82; 1.78 5.53 18.23; 0.00 1.98 17.94; 1.78 3.40 16.76; 3.56 6.14 16.49; 3.56 2.16 15.86; 1.78 5.28 15.91; 1.78 1.29 15.26; 0.00 4.04 15.02; 1.78 5.43 13.86; 3.56 1.91 13.61; 3.56 4.24 12.96; 1.78 1.04 13.02; 1.78 3.30 12.35; 0.00 6.13 12.12; 1.78 1.04 6.00; 3.56 2.09 7.77; 1.78 1.05 9.55; 3.56 4.18 6.01; 1.78 5.23 7.79; 3.56 4.16 9.54"}, "run_times": ["structure search with the learned potential PET-MAD and D3 (60 atoms): 144 s on 16 vCPUs (AMD EPYC).", "r²SCAN+rVV10 relaxation of the stack in our DFT code (54 atoms): 369 s on 16 vCPUs (AMD EPYC).", "r²SCAN+rVV10 gating of the stack with frozen ions in our DFT code (54 atoms): 327 s on 16 vCPUs (AMD EPYC).", "r²SCAN+rVV10 gating of the stack with relaxed ions in our DFT code (54 atoms): 1,291 s on 32 vCPUs (AMD EPYC).", "r²SCAN+rVV10 dielectric response of the bulk crystal in our DFT code (6 atoms): 34 s on 16 vCPUs (AMD EPYC)."]}